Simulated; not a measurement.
{"material": "Pm-3m YAg(110) on P4/mmm MnIr(110)", "family": "joints between two conductors", "design": {"substrate": "MnIr", "film": "YAg", "fit": 1}, "method": "One abrupt interface between two stoichiometric slabs in vacuum, at 0 K, with the film strained to the substrate. Indices are on the axes of each space group's standard setting. Each crystal was relaxed beforehand in r²SCAN+rVV10 in VASP. The learned potential PET-MAD ranked its faces and endings, and with D3 chose the arrangement, and but for magnetic metals and some other magnets set the film's thinning and inner displacements and each slab's far face, which DFT holds as they are. r²SCAN+rVV10 in our DFT code (PAW, 480 eV, dipole correction) relaxed up to 6 Å on each side of the interface, and the same atoms of each slab alone, for up to three pairs of endings. The values are those of the pair with the highest work of separation less the cost of its two cuts, which is the potential's less what the bare slabs gain in DFT.", "check_against_measurements": {"summary": "The works were compared with published values for 30 pairs. The 6 pairs of solid elements, whose values rest on estimated surface energies, were 0.27 J/m² off (root mean square), but the 24 of a metal on a carbide, nitride or boride, mostly measured as liquid drops and then raised by 28% (the median by which the solid metals' calculated surface energies exceed their liquids' measured surface tensions), were 1.3 J/m² too high on average, and their differences hardly beat predicting none (1.15 against 1.26 J/m²). The work functions of 41 faces, nearly all of elements, were 0.31 eV off, and 0.11 eV too low on average. Works between other compounds, and the distance, are unchecked. About a fifth of the library was added after this comparison: most of its magnets, ordered alloys and semimetals, every crystal of over 24 atoms, and those with Pr, Nd or a noble gas.", "properties": {"work of separation": {"bar": "missed, with an error in a change of 1.18 J/m², against a bar of 0.45 and 1.44 for predicting no change", "least_change_taken_as_resolved": "1.45 J/m²"}, "contact potential": {"bar": "missed, with an error in a change of 0.41 eV, against a bar of 0.30 and 0.82 for predicting no change", "least_change_taken_as_resolved": "0.45 eV"}}}, "warnings": ["r²SCAN often makes a magnetic metal's moments too large, as it may MnIr's.", "Nothing tests how far the two crystals would react in time, or whether this interface could be grown. Other faces, endings or oxygen contents can give very different values."], "substrate": {"formula": "MnIr", "space_group": "P4/mmm", "lattice_lengths_A": [2.728, 2.728, 3.598], "face": "(110)", "cells_in_the_ending": 1, "outer_planes_before_relaxing": "MnIr, MnIr at 1.9 Å", "on_the_relaxed_bare_face": "each element's outermost atom lies at a depth of 0.0 Å for Mn and 0.1 Å for Ir", "bare_work_function_eV": 4.88}, "film": {"formula": "YAg", "space_group": "Pm-3m", "lattice_lengths_A": [3.61, 3.61, 3.61], "face": "(110)", "cells_in_the_ending": 1, "outer_planes_before_relaxing": "YAg, YAg at 2.6 Å", "on_the_relaxed_bare_face": "each element's outermost atom lies at a depth of 0.0 Å for Y and 0.2 Å for Ag", "note": "The lattice lengths are the unstrained crystal's, and the bare levels the strained film's.", "bare_work_function_eV": 3.4}, "fit": "3 cells of YAg(110) on 4 of MnIr(110), with [001] along [001], in 55.5 Å² and 78 atoms; the film is strained by +0.8% and −0.3% in the plane and −0.1% along its normal", "values": {"work_of_separation_J_per_m2": 3.39, "shortest_distance_across_A": 2.57, "contact_potential_eV": -1.48}, "standard_errors": {}, "definitions": {"work_of_separation_J_per_m2": "The energy to part the interface into two relaxed slabs, with the film still strained.", "shortest_distance_across_A": "The shortest distance between an atom of the substrate and one of the film.", "contact_potential_eV": "The film's work function less the substrate's, on the bare faces that join."}, "search": ["the learned potential PET-MAD, with D3's dispersion, relaxed 32 placings, and has a work of separation of 3.49 J/m² for this one", "MnIr ends, before relaxing and in one cell of its face, in MnIr, MnIr at 1.9 Å", "YAg ends, before relaxing and in one cell of its face, in YAg, YAg at 2.6 Å", "MnIr's (110) is (100) on the fcc-like axes that are often used for it", "the potential has no spin, and was given V in place of Mn", "in the search, magnetic MnIr kept its bulk's structure throughout"], "other_endings": [], "bonding": "shortest distance across 2.57 Å (Y–Ir, the film's atom first); contacts within 1.17 times their covalent radii and 0.7 Å of both atoms' shortest: Y–Ir 9.0 per nm² at 2.57–3.38 Å, Ag–Mn 7.2 per nm² at 2.63–2.97 Å, Ag–Ir 10.8 per nm² at 2.80–3.26 Å, Y–Mn 7.2 per nm² at 3.01–3.12 Å", "magnetism": ["bulk MnIr is antiferromagnetic, with 3.4 µB on Mn, which came lowest from 6 collinear starts in VASP's r²SCAN before it was relaxed, by 252 meV for each magnetic atom; longer and non-collinear orders weren't tried, and the real crystal's may differ", "in our DFT code's spheres, which differ from VASP's, its magnetic atoms nearest the interface have 3.6 to 3.7 µB on Mn, against 3.9 µB on Mn at the bare face; inside the slab they have 3.4 µB on Mn", "MnIr's cells are counted as magnetic ones, and its slab's moments needn't cancel", "with spins started as in the bulk, the joined cell has 0.0 µB, and its parts 0.5"], "moments_of_the_structures_atoms_bohr_magnetons": [0.07, -3.86, 3.51, 0.11, 0.02, -3.35, 3.43, -0.01, -0.08, -3.43, 3.62, 0.04, 0.08, -3.86, 3.52, 0.11, 0.03, -3.35, 3.4, -0.07, -0.09, -3.4, 3.7, -0.0, 0.08, -3.86, 3.52, 0.11, 0.03, -3.35, 3.4, -0.01, -0.09, -3.43, 3.7, 0.04, 0.07, -3.86, 3.51, 0.1, 0.02, -3.37, 3.43, 0.01, -0.08, -3.41, 3.62, -0.01, 0.1, -0.0, 0.0, 0.01, -0.0, 0.0, 0.0, 0.0, -0.07, 0.02, -0.09, -0.0, 0.01, -0.01, -0.01, -0.0, -0.01, -0.0, -0.06, 0.01, -0.09, -0.0, 0.0, -0.01, -0.01, 0.0, 0.0, -0.0, -0.06, 0.02], "structure": {"cell_A": [[3.598, 0.0, 0.0], [0.0, 15.434, 0.0], [0.0, 0.0, 35.84]], "symbols": "Ir Mn Mn Ir Ir Mn Mn Ir Ir Mn Mn Ir Ir Mn Mn Ir Ir Mn Mn Ir Ir Mn Mn Ir Ir Mn Mn Ir Ir Mn Mn Ir Ir Mn Mn Ir Ir Mn Mn Ir Ir Mn Mn Ir Ir Mn Mn Ir Y Ag Y Ag Y Ag Y Ag Y Ag Y Ag Y Ag Y Ag Y Ag Y Ag Y Ag Y Ag Y Ag Y Ag Y Ag", "substrate_atoms": 48, "positions_from_the_learned_potential_A": [[1.8, 0.0, 6.78], [0.0, 1.93, 6.78], [0.0, 0.0, 8.71], [1.8, 1.93, 8.71], [1.8, 0.0, 10.64], [0.0, 1.93, 10.64], [0.0, 0.0, 12.57], [1.8, 1.93, 12.57], [1.8, 0.0, 14.5], [0.0, 1.93, 14.5], [0.0, 0.0, 16.43], [1.8, 1.93, 16.43], [1.8, 3.86, 6.78], [0.0, 5.79, 6.78], [0.0, 3.86, 8.71], [1.8, 5.79, 8.71], [1.8, 3.86, 10.64], [0.0, 5.79, 10.64], [0.0, 3.86, 12.57], [1.8, 5.79, 12.57], [1.8, 3.86, 14.5], [0.0, 5.79, 14.5], [0.0, 3.86, 16.43], [1.8, 5.79, 16.43], [1.8, 7.72, 6.78], [0.0, 9.65, 6.78], [0.0, 7.72, 8.71], [1.8, 9.65, 8.71], [1.8, 7.72, 10.64], [0.0, 9.65, 10.64], [0.0, 7.72, 12.57], [1.8, 9.65, 12.57], [1.8, 7.72, 14.5], [0.0, 9.65, 14.5], [0.0, 7.72, 16.43], [1.8, 9.65, 16.43], [1.8, 11.58, 6.78], [0.0, 13.5, 6.78], [0.0, 11.58, 8.71], [1.8, 13.5, 8.71], [1.8, 11.58, 10.64], [0.0, 13.5, 10.64], [0.0, 11.58, 12.57], [1.8, 13.5, 12.57], [1.8, 11.58, 14.5], [0.0, 13.5, 14.5], [0.0, 11.58, 16.43], [1.8, 13.5, 16.43], [1.98, 5.78, 29.06], [0.18, 3.21, 28.86], [1.98, 3.21, 26.49], [0.18, 5.78, 26.59], [1.98, 5.78, 23.96], [0.18, 3.21, 23.96], [1.97, 3.21, 21.39], [0.26, 5.78, 21.55], [2.38, 5.78, 18.94], [0.17, 2.89, 18.9], [1.98, 0.64, 29.06], [0.18, 13.5, 28.86], [1.98, 13.5, 26.49], [0.18, 0.64, 26.59], [1.98, 0.64, 23.96], [0.18, 13.5, 23.96], [1.95, 13.5, 21.42], [0.16, 0.7, 21.45], [1.9, 0.45, 18.9], [0.08, 13.5, 18.68], [1.98, 10.93, 29.06], [0.18, 8.35, 28.86], [1.98, 8.35, 26.49], [0.18, 10.92, 26.59], [1.98, 10.93, 23.96], [0.18, 8.36, 23.96], [1.97, 8.35, 21.39], [0.16, 10.86, 21.45], [1.9, 11.12, 18.9], [0.17, 8.68, 18.9]], "relaxed_positions_A": [[1.8, 0.0, 6.78], [0.0, 1.93, 6.78], [0.0, 0.0, 8.71], [1.8, 1.93, 8.71], [1.8, 0.0, 10.64], [0.0, 1.93, 10.64], [0.01, -0.01, 12.58], [1.8, 1.92, 12.57], [1.81, -0.0, 14.54], [0.0, 1.91, 14.54], [0.03, -0.01, 16.43], [1.8, 1.93, 16.49], [1.8, 3.86, 6.78], [0.0, 5.79, 6.78], [0.0, 3.86, 8.71], [1.8, 5.79, 8.71], [1.8, 3.86, 10.64], [0.0, 5.79, 10.64], [-0.0, 3.84, 12.56], [1.79, 5.79, 12.54], [1.79, 3.83, 14.49], [-0.02, 5.79, 14.4], [-0.01, 3.91, 16.41], [1.77, 5.79, 16.23], [1.8, 7.72, 6.78], [0.0, 9.65, 6.78], [0.0, 7.72, 8.71], [1.8, 9.65, 8.71], [1.8, 7.72, 10.64], [0.0, 9.65, 10.64], [-0.0, 7.73, 12.56], [1.8, 9.66, 12.57], [1.79, 7.75, 14.49], [0.0, 9.66, 14.54], [-0.01, 7.67, 16.41], [1.8, 9.64, 16.49], [1.8, 11.58, 6.78], [0.0, 13.5, 6.78], [0.0, 11.58, 8.71], [1.8, 13.5, 8.71], [1.8, 11.58, 10.64], [0.0, 13.5, 10.64], [0.01, 11.58, 12.58], [1.81, 13.5, 12.59], [1.81, 11.58, 14.54], [0.02, 13.5, 14.54], [0.03, 11.59, 16.43], [1.84, 13.5, 16.51], [1.96, 5.78, 29.01], [0.15, 3.21, 28.82], [1.95, 3.2, 26.45], [0.16, 5.78, 26.55], [1.96, 5.78, 23.92], [0.16, 3.21, 23.92], [1.95, 3.23, 21.35], [0.18, 5.78, 21.42], [2.06, 5.78, 18.78], [0.17, 2.97, 18.87], [1.96, 0.63, 29.01], [0.15, 13.49, 28.82], [1.95, 13.49, 26.45], [0.16, 0.63, 26.55], [1.96, 0.64, 23.92], [0.16, 13.5, 23.92], [1.93, 13.5, 21.35], [0.14, 0.69, 21.4], [1.92, 0.49, 18.85], [0.09, 13.5, 18.69], [1.96, 10.92, 29.01], [0.15, 8.35, 28.82], [1.95, 8.35, 26.45], [0.16, 10.92, 26.55], [1.96, 10.93, 23.92], [0.16, 8.35, 23.92], [1.95, 8.33, 21.35], [0.14, 10.87, 21.4], [1.92, 11.07, 18.85], [0.17, 8.6, 18.87]], "largest_force_eV_per_A": 0.071}, "run_times": ["structure search with the learned potential PET-MAD and D3 (78 atoms): 95 s on 16 vCPUs (AMD EPYC).", "r²SCAN+rVV10 relaxation of a slab in our DFT code, 3 runs (30 to 78 atoms): 29 to 2,789 s each on 16 vCPUs (AMD EPYC, Intel Xeon).", "r²SCAN+rVV10 single point of a slab in our DFT code (78 atoms): 289 s on 60 vCPUs (Intel Xeon).", "r²SCAN+rVV10 single point of a slab in our DFT code, 2 runs (30 to 48 atoms): 43 to 80 s each on 16 vCPUs (AMD EPYC, Intel Xeon)."]}